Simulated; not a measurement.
{"formula": "Hf3ZrZn4", "space_group": "P4/mmm", "property": "optical response and colour of a metal", "method": {"name": "r²SCAN", "program": "dft", "known_error": "In our tests on 21 metals, its reflectance near 633 nm missed the measured one by 4 percentage points in the median, but by 19 to 28 in copper, TiN and AuAl₂, and in an earlier test by 38 in VN."}, "notes": ["The spectrum is that of independent particles, without local fields or spin–orbit coupling. The free electrons' damping isn't calculated, but taken as 0.1 eV. The transitions between bands are smeared by 0.1 eV, and their lifetimes, which would smooth peaks and dips, are left out.", "A reflectance is a flat surface's at normal incidence, and the colour is that of its mirror reflection in daylight. They and ε are means over polarisations. The film is free-standing and has that mean ε, and the sunlight is AM1.5G. The sphere is far smaller than the wavelength, and a value for a range is a mean over photon energy.", "The lowest plasmon is taken as the first energy at which ε₁ rises through zero with an ε₂ under 2, or under 5 if that zero is sharp. The strongest peak of energy loss can lie far higher."], "structure": {"cell": {"a": 3.287, "c": 13.178}, "sites": [["Hf", "1a", 0, 0, 0], ["Hf", "2g", 0, 0, 0.2482], ["Zr", "1b", 0, 0, 0.5], ["Zn", "2h", 0.5, 0.5, 0.1242], ["Zn", "2h", 0.5, 0.5, 0.3706]], "relaxed_in": "r²SCAN", "starting_structure": "a calculated one from the Alexandria database"}, "values": {"unscreened_plasma_energy_of_free_electrons_eV": 2.31, "least_unscreened_plasma_energy_over_polarisations_eV": 2.09, "polarisation_of_plasmon_and_onset": "across c", "lowest_plasmon_eV": 5.97, "interband_onset_eV": null, "reflectance_percent": {"450 nm": 56, "550 nm": 58, "633 nm": 55, "650 nm": 55}, "permittivity_at_633_nm": {"ε1": 6.1, "ε2": 26}, "interband_ε2": {"0.5 eV": 45, "0.75 eV": 38, "1 eV": 30, "1.25 eV": 24, "1.5 eV": 27, "2 eV": 27, "3 eV": 14, "5 eV": 7.3}, "colour_CIELAB": {"L*": 80, "a*": -2, "b*": 1, "C*": 2}, "sunlight_absorbed_by_an_opaque_piece_percent": 44, "daylight_through_a_10_nm_film_percent": 17, "width_of_hyperbolic_range_eV": 0.0, "absorption_of_a_small_sphere_in_water_um2_per_um3": {"400 to 700 nm": 13, "700 to 1350 nm": 4.0}, "mean_interband_ε2_from_800_to_2500_nm": 31}, "ground_state": {"method": "r²SCAN", "program": "dft", "energy_above_hull_meV_per_atom": 20, "magnetic_order": "none"}, "notes_on_the_results": {"notes": ["The free electrons' plasma energy is 2.31 eV (2.4 across c and 2.1 along c). The plasmon is given for light polarised across c, where the crystal conducts best. That polarisation's ε₁ first rises through zero at 0.33 eV, but with an ε₂ of 64 that is too damped to count as a plasmon. The lowest zero that is sharp, or has little loss, is the plasmon at 5.97 eV. By axis, the lowest plasmons are: 5.97 eV (a zero at 0.33 eV is too damped) across c and none under 8 eV (a zero at 0.32 eV is too damped) along c.", "For light polarised across c, the ε₂ of the transitions between bands is already over 1 at 0.3 eV, the lowest energy that is looked at, so no onset is given. A clear window, in which it stays under 1 just above the plasmon, is looked for only where the plasmon lies under 5 eV.", "The absorption of a small sphere of it in water has no strong, clear peak between 0.5 and 5 eV, but rises to 71 μm² per μm³ by 5 eV. The sphere's plasmon needs ε₁ near −3.5 and a small ε₂.", "From 3.39 eV to 3.51 eV, ε₁ is negative for one polarisation and positive for another. But to count as hyperbolic it has to be larger in size than ε₂ in both, and no such range is 0.05 eV wide. Within that stretch it comes nearest at 3.44 eV, where ε is 0.37 + 13i across c and −0.49 + 14i along c."]}, "run_times": {"this_property": ["r²SCAN single point with independent-particle optics (8 atoms, 400 k-points, 134 bands, k·p interpolation between the k-points): 88 s on 4 vCPUs (AMD EPYC)."]}}